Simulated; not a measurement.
{"formula": "Y2MgNiO6", "space_group": "P2_1/c", "property": "Bader charges", "method": {"name": "r²SCAN+U (U = 2.4 eV on Ni), with Bader's analysis of the density", "program": "our DFT code", "known_error": "In our tests on over 100 crystals, our DFT code's and VASP's mean charges of an element differed by 0.01 e in the median, and by about 0.3 e at most, in perchlorates, where our DFT code's match a calculation with all the electrons."}, "notes": ["A Bader charge is not an oxidation state: in a salt it's usually smaller, and in an alloy it also counts how the atoms share the space.", "Our own script averages the atoms' charges, and gives any maximum of the density on a bond between two like atoms of a non-metal or metalloid to those atoms.", "The remaining notes are on the crystal's structure and ground state.", "In a compound of low-spin Fe, Co or Ni without moments, the gap in r²SCAN+U can be too wide as well as too narrow."], "structure": {"cell": {"a": 5.212, "b": 5.481, "c": 9.087, "beta": 124.79}, "sites": [["Y", "4e", 0.2658, 0.0666, 0.7491], ["Mg", "2a", 0, 0, 0], ["Ni", "2d", 0.5, 0, 0.5], ["O", "4e", 0.1627, 0.0312, 0.2606], ["O", "4e", 0.2563, 0.6898, 0.0484], ["O", "4e", 0.3682, 0.212, 0.0531]], "relaxed_in": "r²SCAN+U (U = 2.4 eV on Ni)", "starting_structure": "a calculated one from the Open Quantum Materials Database"}, "values": {"mean_charges_e": {"Y": 2.24, "Mg": 1.75, "Ni": 1.55, "O": -1.3}, "mean_basin_volumes_Å3": {"Y": 11.9, "Mg": 4.3, "Ni": 6.5, "O": 12.0}}, "ground_state": {"method": "r²SCAN+U", "program": "our DFT code", "energy_above_hull_meV_per_atom": 13, "magnetic_order": "none"}, "run_times": {"this_property": ["Our DFT code, r²SCAN+U single point with Bader charges (20 atoms, 200 k-points): 15 s on 16 vCPUs (AMD EPYC)."]}}